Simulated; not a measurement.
{"series": "AlN with n Li on cation sites and 2n Si on cation sites, in a cell of 48 formula units, stress-free", "what_changes": "the number n", "about": "These values are gathered from the members' own records, and the series may have further members that aren't given here. A pair of members is compared in the methods that have both. The methods disagree on it if two put it in opposite orders, each by more than any stated margin, and it's otherwise too close to tell if one is within that margin. Signs are counted likewise. A percentage is null where the mean size is within the margin. Agreement between methods doesn't show that they're right.", "quantities": [{"quantity": "the rock salt phase's energy over the wurtzite phase's, in meV per formula unit", "methods_and_checks": ["DFT, from structures that the learned potential PET-MAD proposed. Each semilocal functional has its own relaxations, and any other method is a single point on those of r²SCAN+rVV10. Rock salt's cations are always quasi-random. The nearest checks against measurements follow, for r²SCAN+rVV10. The dopant's share past which rock salt is lower than wurtzite, against where it first appears in films: 33% off on 4 values (mark 25%). This missed our marks. It's 49% against 35 to 40% in AlScN, 37% against 58% in ZnMgO, and 19% against 30% in AlCrN."], "members": [{"member": "n = 0 (Al48N48)", "r²SCAN+rVV10": 300.9, "r²SCAN": 342.2, "PBEsol": 208.7, "LDA": 194.0, "HSE06": 290.4, "RPA@r²SCAN": 313.4}, {"member": "n = 1 (Al45Si2LiN48)", "r²SCAN+rVV10": 309.2, "r²SCAN": 350.4, "PBEsol": 214.2, "LDA": 199.3, "HSE06": 298.2}, {"member": "n = 2 (Al42Si4Li2N48)", "r²SCAN+rVV10": 330.6, "r²SCAN": 371.4, "PBEsol": 232.4, "LDA": 217.8, "HSE06": 319.4}, {"member": "n = 4 (Al36Si8Li4N48)", "r²SCAN+rVV10": 348.9, "r²SCAN": 389.6, "PBEsol": 244.7, "LDA": 229.5, "HSE06": 337.3}, {"member": "n = 6 (Al30Si12Li6N48)", "r²SCAN+rVV10": 344.1, "r²SCAN": 384.2, "PBEsol": 236.0, "LDA": 220.2, "HSE06": 331.2}], "agreement": {"margin": 2.0, "all methods": {"on_each_member's_sign": {"agree": 5, "disagree": 0}, "on_each_pair's_order": {"agree": 10, "disagree": 0}}, "r²SCAN against r²SCAN+rVV10": {"on_each_member's_sign": {"agree": 5, "disagree": 0}, "on_each_pair's_order": {"agree": 10, "disagree": 0}, "mean_difference": 40.8, "mean_absolute_difference_as_percent_of_the_mean_size": 12.5, "mean_absolute_difference_in_changes_between_members_as_percent_of_their_mean_size": 2.2}, "PBEsol against r²SCAN+rVV10": {"on_each_member's_sign": {"agree": 5, "disagree": 0}, "on_each_pair's_order": {"agree": 10, "disagree": 0}, "mean_difference": -99.5, "mean_absolute_difference_as_percent_of_the_mean_size": 30.5, "mean_absolute_difference_in_changes_between_members_as_percent_of_their_mean_size": 31.3}, "LDA against r²SCAN+rVV10": {"on_each_member's_sign": {"agree": 5, "disagree": 0}, "on_each_pair's_order": {"agree": 10, "disagree": 0}, "mean_difference": -115.0, "mean_absolute_difference_as_percent_of_the_mean_size": 35.1, "mean_absolute_difference_in_changes_between_members_as_percent_of_their_mean_size": 33.2}, "HSE06 against r²SCAN+rVV10": {"on_each_member's_sign": {"agree": 5, "disagree": 0}, "on_each_pair's_order": {"agree": 10, "disagree": 0}, "mean_difference": -11.4, "mean_absolute_difference_as_percent_of_the_mean_size": 3.5, "mean_absolute_difference_in_changes_between_members_as_percent_of_their_mean_size": 4.1}}}, {"quantity": "the wurtzite phase's gap, in eV", "methods_and_checks": ["DFT, from structures that the learned potential PET-MAD proposed. Each semilocal functional has its own relaxations, and any other method is a single point on those of r²SCAN+rVV10. The gap counts a defect's level. The nearest checks against measurements follow. The HSE06 gap, against AlScN, AlBN, AlYN and ZnMgO films: 12% off on 13 values (mark 10%); the changes are 39% off; 7 of 8 go the right way. This missed our marks."], "members": [{"member": "n = 0 (Al48N48)", "r²SCAN+rVV10": 4.89, "r²SCAN": 4.9, "PBEsol": 4.11, "LDA": 4.42, "HSE06": 5.63, "G₀W₀@r²SCAN": 6.42}, {"member": "n = 1 (Al45Si2LiN48)", "r²SCAN+rVV10": 4.0, "r²SCAN": 4.0, "PBEsol": 3.3, "LDA": 3.58, "HSE06": 4.78}, {"member": "n = 2 (Al42Si4Li2N48)", "r²SCAN+rVV10": 3.89, "r²SCAN": 3.9, "PBEsol": 3.21, "LDA": 3.49, "HSE06": 4.67}, {"member": "n = 4 (Al36Si8Li4N48)", "r²SCAN+rVV10": 3.03, "r²SCAN": 3.04, "PBEsol": 2.4, "LDA": 2.67, "HSE06": 3.82}, {"member": "n = 6 (Al30Si12Li6N48)", "r²SCAN+rVV10": 2.92, "r²SCAN": 2.93, "PBEsol": 2.34, "LDA": 2.54, "HSE06": 3.72}], "agreement": {"margin": 0.03, "all methods": {"on_each_member's_sign": {"agree": 5, "disagree": 0}, "on_each_pair's_order": {"agree": 10, "disagree": 0}}, "r²SCAN against r²SCAN+rVV10": {"on_each_member's_sign": {"agree": 5, "disagree": 0}, "on_each_pair's_order": {"agree": 10, "disagree": 0}, "mean_difference": 0.008, "mean_absolute_difference_as_percent_of_the_mean_size": 0.2, "mean_absolute_difference_in_changes_between_members_as_percent_of_their_mean_size": 0.4}, "PBEsol against r²SCAN+rVV10": {"on_each_member's_sign": {"agree": 5, "disagree": 0}, "on_each_pair's_order": {"agree": 10, "disagree": 0}, "mean_difference": -0.674, "mean_absolute_difference_as_percent_of_the_mean_size": 18.0, "mean_absolute_difference_in_changes_between_members_as_percent_of_their_mean_size": 9.6}, "LDA against r²SCAN+rVV10": {"on_each_member's_sign": {"agree": 5, "disagree": 0}, "on_each_pair's_order": {"agree": 10, "disagree": 0}, "mean_difference": -0.406, "mean_absolute_difference_as_percent_of_the_mean_size": 10.8, "mean_absolute_difference_in_changes_between_members_as_percent_of_their_mean_size": 5.3}, "HSE06 against r²SCAN+rVV10": {"on_each_member's_sign": {"agree": 5, "disagree": 0}, "on_each_pair's_order": {"agree": 10, "disagree": 0}, "mean_difference": 0.778, "mean_absolute_difference_as_percent_of_the_mean_size": 20.8, "mean_absolute_difference_in_changes_between_members_as_percent_of_their_mean_size": 2.6}}}, {"quantity": "the barrier to uniform reversal by the layered hexagonal structure, in meV per formula unit", "methods_and_checks": ["DFT, from structures that the learned potential PET-MAD proposed. Each semilocal functional has its own relaxations, and any other method is a single point on those of r²SCAN+rVV10. A barrier is its top over the starting state, so it leaves out the larger climb from any lower structure on the way. Barriers have no measured values. The nearest checks against measurements follow, for r²SCAN+rVV10. The steepest slope of a uniform reversal's energy against its polarisation, in stress-free cells, against alloy films' coercive fields: 4.0 times as large on 9 values (mark 50%). This missed our marks. In clamped AlScN it's 6 times. Films switch by nuclei and moving walls. That slope's relative changes, against those of coercive fields: the changes are 39% off; 12 of 14 go the right way. This met our marks."], "members": [{"member": "n = 0 (Al48N48)", "r²SCAN+rVV10": 226.2, "r²SCAN": 234.8, "PBEsol": 194.5, "LDA": 194.1, "HSE06": 223.6, "RPA@r²SCAN": 243.0}, {"member": "n = 1 (Al45Si2LiN48)", "r²SCAN+rVV10": 222.9, "r²SCAN": 231.8, "PBEsol": 190.0, "LDA": 188.7, "HSE06": 220.1}, {"member": "n = 2 (Al42Si4Li2N48)", "r²SCAN+rVV10": 230.6, "r²SCAN": 239.6, "PBEsol": 195.9, "LDA": 194.5, "HSE06": 227.6}, {"member": "n = 4 (Al36Si8Li4N48)", "r²SCAN+rVV10": 258.9, "r²SCAN": 268.7, "PBEsol": 219.0, "LDA": 215.8, "HSE06": 255.6}, {"member": "n = 6 (Al30Si12Li6N48)", "r²SCAN+rVV10": 229.8, "r²SCAN": 238.7, "PBEsol": 189.0, "LDA": 185.7, "HSE06": 224.2}], "agreement": {"margin": 2.0, "all methods": {"on_each_member's_sign": {"agree": 5, "disagree": 0}, "on_each_pair's_order": {"agree": 6, "disagree": 2, "too_close_to_tell": 2}}, "r²SCAN against r²SCAN+rVV10": {"on_each_member's_sign": {"agree": 5, "disagree": 0}, "on_each_pair's_order": {"agree": 9, "disagree": 0, "too_close_to_tell": 1}, "mean_difference": 9.04, "mean_absolute_difference_as_percent_of_the_mean_size": 3.9, "mean_absolute_difference_in_changes_between_members_as_percent_of_their_mean_size": 3.3}, "PBEsol against r²SCAN+rVV10": {"on_each_member's_sign": {"agree": 5, "disagree": 0}, "on_each_pair's_order": {"agree": 6, "disagree": 1, "too_close_to_tell": 3}, "mean_difference": -36.0, "mean_absolute_difference_as_percent_of_the_mean_size": 15.4, "mean_absolute_difference_in_changes_between_members_as_percent_of_their_mean_size": 33.0}, "LDA against r²SCAN+rVV10": {"on_each_member's_sign": {"agree": 5, "disagree": 0}, "on_each_pair's_order": {"agree": 6, "disagree": 2, "too_close_to_tell": 2}, "mean_difference": -37.9, "mean_absolute_difference_as_percent_of_the_mean_size": 16.2, "mean_absolute_difference_in_changes_between_members_as_percent_of_their_mean_size": 43.1}, "HSE06 against r²SCAN+rVV10": {"on_each_member's_sign": {"agree": 5, "disagree": 0}, "on_each_pair's_order": {"agree": 8, "disagree": 0, "too_close_to_tell": 2}, "mean_difference": -3.46, "mean_absolute_difference_as_percent_of_the_mean_size": 1.5, "mean_absolute_difference_in_changes_between_members_as_percent_of_their_mean_size": 8.5}}}, {"quantity": "the barrier on the lowest free path found, in meV per formula unit", "methods_and_checks": ["DFT, from structures that the learned potential PET-MAD proposed. Each semilocal functional has its own relaxations, and any other method is a single point on those of r²SCAN+rVV10. A barrier is its top over the starting state, so it leaves out the larger climb from any lower structure on the way. On a free path the rows of atoms needn't reverse in step, so its barrier depends on the cell's size. The main method is r²SCAN+rVV10. The other methods have only the saddle that is highest in the main one. Barriers have no measured values. The nearest checks against measurements follow, for r²SCAN+rVV10. The steepest slope of a uniform reversal's energy against its polarisation, in stress-free cells, against alloy films' coercive fields: 4.0 times as large on 9 values (mark 50%). This missed our marks. In clamped AlScN it's 6 times. Films switch by nuclei and moving walls. That slope's relative changes, against those of coercive fields: the changes are 39% off; 12 of 14 go the right way. This met our marks."], "members": [{"member": "n = 0 (Al48N48)", "r²SCAN+rVV10": 95.0, "r²SCAN": 91.4, "PBEsol": 92.5, "LDA": 96.0, "HSE06": 92.0}, {"member": "n = 1 (Al45Si2LiN48)", "r²SCAN+rVV10": 87.8, "r²SCAN": 84.3, "PBEsol": 85.5, "LDA": 88.9, "HSE06": 84.8}, {"member": "n = 2 (Al42Si4Li2N48)", "r²SCAN+rVV10": 85.4, "r²SCAN": 82.1, "PBEsol": 83.0, "LDA": 86.2, "HSE06": 82.9}, {"member": "n = 4 (Al36Si8Li4N48)", "r²SCAN+rVV10": 92.2, "r²SCAN": 89.0, "PBEsol": 89.0, "LDA": 92.3, "HSE06": 89.5}, {"member": "n = 6 (Al30Si12Li6N48)", "r²SCAN+rVV10": 87.5, "r²SCAN": 83.9, "PBEsol": 85.1, "LDA": 88.6, "HSE06": 84.6}], "agreement": {"margin": 2.0, "all methods": {"on_each_member's_sign": {"agree": 5, "disagree": 0}, "on_each_pair's_order": {"agree": 7, "disagree": 0, "too_close_to_tell": 3}}, "r²SCAN against r²SCAN+rVV10": {"on_each_member's_sign": {"agree": 5, "disagree": 0}, "on_each_pair's_order": {"agree": 8, "disagree": 0, "too_close_to_tell": 2}, "mean_difference": -3.44, "mean_absolute_difference_as_percent_of_the_mean_size": 3.8, "mean_absolute_difference_in_changes_between_members_as_percent_of_their_mean_size": 4.6}, "PBEsol against r²SCAN+rVV10": {"on_each_member's_sign": {"agree": 5, "disagree": 0}, "on_each_pair's_order": {"agree": 9, "disagree": 0, "too_close_to_tell": 1}, "mean_difference": -2.56, "mean_absolute_difference_as_percent_of_the_mean_size": 2.9, "mean_absolute_difference_in_changes_between_members_as_percent_of_their_mean_size": 7.9}, "LDA against r²SCAN+rVV10": {"on_each_member's_sign": {"agree": 5, "disagree": 0}, "on_each_pair's_order": {"agree": 9, "disagree": 0, "too_close_to_tell": 1}, "mean_difference": 0.82, "mean_absolute_difference_as_percent_of_the_mean_size": 0.9, "mean_absolute_difference_in_changes_between_members_as_percent_of_their_mean_size": 9.6}, "HSE06 against r²SCAN+rVV10": {"on_each_member's_sign": {"agree": 5, "disagree": 0}, "on_each_pair's_order": {"agree": 7, "disagree": 0, "too_close_to_tell": 3}, "mean_difference": -2.82, "mean_absolute_difference_as_percent_of_the_mean_size": 3.1, "mean_absolute_difference_in_changes_between_members_as_percent_of_their_mean_size": 5.4}}}, {"quantity": "the polarisation that reverses by the layered hexagonal structure, in μC/cm²", "methods_and_checks": ["DFT, from structures that the learned potential PET-MAD proposed. Each semilocal functional has its own relaxations, and any other method is a single point on those of r²SCAN+rVV10. The nearest checks against measurements follow, for r²SCAN+rVV10. The polarisation, against the remanent one of AlScN, AlBN, AlYN, AlGdN, GaScN and ZnMgO films: 7% off on 15 values (mark 10%); the changes are 37% off; 6 of 6 go the right way. This met our marks."], "members": [{"member": "n = 0 (Al48N48)", "r²SCAN+rVV10": 135.0, "r²SCAN": 134.7, "PBEsol": 133.8, "LDA": 136.0}, {"member": "n = 1 (Al45Si2LiN48)", "r²SCAN+rVV10": 135.3, "r²SCAN": 135.1, "PBEsol": 134.1, "LDA": 136.3}, {"member": "n = 2 (Al42Si4Li2N48)", "r²SCAN+rVV10": 135.9, "r²SCAN": 135.7, "PBEsol": 134.7, "LDA": 136.9}, {"member": "n = 4 (Al36Si8Li4N48)", "r²SCAN+rVV10": 139.6, "r²SCAN": 139.3, "PBEsol": 138.5, "LDA": 140.7}, {"member": "n = 6 (Al30Si12Li6N48)", "r²SCAN+rVV10": 139.8, "r²SCAN": 139.6, "PBEsol": 138.5, "LDA": 140.6}], "agreement": {"margin": 0.3, "all methods": {"on_each_member's_sign": {"agree": 5, "disagree": 0}, "on_each_pair's_order": {"agree": 8, "disagree": 0, "too_close_to_tell": 2}}, "r²SCAN against r²SCAN+rVV10": {"on_each_member's_sign": {"agree": 5, "disagree": 0}, "on_each_pair's_order": {"agree": 8, "disagree": 0, "too_close_to_tell": 2}, "mean_difference": -0.24, "mean_absolute_difference_as_percent_of_the_mean_size": 0.2, "mean_absolute_difference_in_changes_between_members_as_percent_of_their_mean_size": 2.2}, "PBEsol against r²SCAN+rVV10": {"on_each_member's_sign": {"agree": 5, "disagree": 0}, "on_each_pair's_order": {"agree": 8, "disagree": 0, "too_close_to_tell": 2}, "mean_difference": -1.2, "mean_absolute_difference_as_percent_of_the_mean_size": 0.9, "mean_absolute_difference_in_changes_between_members_as_percent_of_their_mean_size": 2.9}, "LDA against r²SCAN+rVV10": {"on_each_member's_sign": {"agree": 5, "disagree": 0}, "on_each_pair's_order": {"agree": 8, "disagree": 0, "too_close_to_tell": 2}, "mean_difference": 0.98, "mean_absolute_difference_as_percent_of_the_mean_size": 0.7, "mean_absolute_difference_in_changes_between_members_as_percent_of_their_mean_size": 4.3}}}]}